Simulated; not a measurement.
{"formula": "CoSO4", "space_group": "I-4", "property": "refractive index and optical absorption", "method": {"name": "r²SCAN+U by independent particles, moved to HSE06's gap, without excitons, local fields, phonons or spin–orbit coupling", "program": "dft", "known_error": "We have no test on magnets, and in our tests on 54 other crystals with direct gaps over 1.2 eV, it missed the refractive index measured below the gap by 3% on average."}, "notes": ["In a magnet one shift for all transitions is crude, and those within an ion's own shell, which colour many such crystals, are missing.", "The onsets share the error of HSE06's gap. In our tests on 44 magnetic insulators of 3d metals, HSE06 missed the measured gap, mostly an edge of absorption, by 0.7 eV on average, and was usually too wide.", "The remaining notes are on the crystal's structure and ground state.", "In our tests on oxides, the gap in r²SCAN with a U missed measured ones by 0.5 eV on average, and was about as often too wide as too narrow.", "r²SCAN+U can choose the wrong magnetic order, or give one to a crystal that really has none."], "structure": {"cell": {"a": 5.022, "c": 7.3}, "sites": [["Co", "2a", 0, 0, 0], ["S", "2c", 0, 0.5, 0.25], ["O", "8g", 0.1958, 0.3549, 0.364]], "relaxed_in": "r²SCAN+U (U = 2.3 eV on Co)", "starting_structure": "a calculated one from the Open Quantum Materials Database"}, "values": {"refractive_index_at_long_wavelengths": 1.56, "electronic_permittivity": 2.42, "refractive_index_at_589_nm": 1.57, "birefringence_at_long_wavelengths": 0.007, "birefringence_at_589_nm": 0.007, "abbe_number": 55, "onset_of_direct_absorption_at_1_per_μm_eV": 5.34, "onset_above_band_gap_eV": 0.1, "onset_of_direct_absorption_at_10_per_μm_eV": 6.15, "direct_absorption_at_589_nm_per_μm": 0, "efficiency_of_an_ideal_solar_cell_0.5_μm_thick_by_direct_absorption_percent": 0.0}, "ground_state": {"method": "r²SCAN+U", "program": "dft", "energy_above_hull_meV_per_atom": 49, "magnetic_order": "antiferromagnetic"}, "notes_on_the_results": {"notes": ["Every transition is moved up by 1.20 eV, which makes the least direct gap 5.32 eV, as in HSE06. The band gap in HSE06 is 5.24 eV, and without phonons nothing is absorbed between the two.", "The transition across r²SCAN+U's least direct gap is weak: its Kane energy 2|p|²/m is 0.09 eV, as a mean over polarisations (0.13 across c and 0.00 along c). That is summed over the 2 transitions within about 0.03 eV of the lowest. No transition at that point up to 3.0 eV higher has a mean Kane energy of 1 eV.", "Some polarisation reaches 1 per μm at 5.32 eV, and at 5.50 eV all of them do, a spread of 0.18 eV. By axis, it is first reached at 5.32 eV across c and 5.50 eV along c.", "Up to 12 eV, the mean ε₂, smoothed by 0.1 eV, has peaks of 0.84 at 6.5 eV, 0.99 at 8.8 eV and 3.1 at 11.8 eV.", "The remaining notes are on the crystal's structure and ground state.", "The crystal lies 49 meV per atom above another structure of this formula, one from the Materials Project in space group Cmcm."]}, "run_times": {"this_property": ["HSE06 single point (12 atoms, 32 k-points, spin-polarised): 47 s on 16 vCPUs (Intel Xeon).", "r²SCAN+U single point with independent-particle optics (12 atoms, 216 k-points, 96 bands, k·p interpolation between the k-points, spin-polarised): 4.3 min on 4 vCPUs (Intel Xeon).", "r²SCAN+U single point with independent-particle optics (12 atoms, 216 k-points, 1 k-point for the optics, 33 empty bands, spin-polarised): 75 s on 4 vCPUs (Intel Xeon).", "Together these used 35 vCPU-minutes."]}}